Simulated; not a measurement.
{"formula": "CsK(NO3)2", "space_group": "C2/c", "property": "band gap", "method": {"name": "HSE06, without phonons or spin–orbit coupling, but for the values that name the coupling", "program": "dft", "known_error": "In our tests on crystals other than halides to which it gave 4 to 6 eV, HSE06 missed 14 measured band gaps by 0.4 eV on average, nearly always too narrow, and 28 edges of absorption by as much, either way."}, "notes": ["The nitrate ion also absorbs light near 4.1 eV, by an excitation within the ion, which a band gap leaves out (in water at 303 nm: Holliman et al., 2017, Sci. Rep. 7, 11105).", "Coordinates of k are in the reciprocal axes of the conventional cell."], "values": {"band_gap_eV": 5.21, "gap_type": "direct", "valence_top_at": "zone-boundary point k = (0, 1, 0)", "conduction_bottom_at": "zone-boundary point k = (0, 1, 0)", "least_direct_gap_eV": 5.21, "band_gap_with_spin_orbit_eV": 5.21}, "structure": {"cell": {"a": 9.354, "b": 11.131, "c": 7.58, "beta": 110.44}, "sites": [["Cs", "4e", 0, 0.1373, 0.25], ["K", "4e", 0, 0.6095, 0.25], ["N", "8f", 0.2333, 0.3836, 0.2701], ["O", "8f", 0.1093, 0.3845, 0.1344], ["O", "8f", 0.1878, 0.2102, 0.6894], ["O", "8f", 0.2229, 0.0232, 0.6325]], "relaxed_in": "r²SCAN", "starting_structure": "a calculated one from the Alexandria database"}, "ground_state": {"method": "r²SCAN", "program": "dft", "energy_above_hull_meV_per_atom": 14, "band_gap_eV": 3.72, "magnetic_order": "none"}, "notes_on_the_results": {"notes": ["Spin–orbit coupling doesn't change the gap in r²SCAN on this structure, and so is taken not to change HSE06's."]}, "run_times": {"this_property": ["HSE06 single point with band energies (20 atoms, 18 k-points, bands at 4 k-points): 11 s on 16 vCPUs (AMD EPYC).", "r²SCAN+SOC single point with band energies (20 atoms, 24 k-points, with a search for the band edges over many further k-points): 24 s on 16 vCPUs (Intel Xeon).", "Together these used 9.3 vCPU-minutes.", "Of these, the runs added for a study of the band edges with spin–orbit coupling (methods run: r²SCAN+SOC) used 6.4 vCPU-minutes.", "A calculation may also rest on runs that weren't added for it."]}}